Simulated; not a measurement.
{"fragment": "dmap", "formula": "C5H12NO", "covered_by": "dmap*, 4 in the cell, or 2.4 a nm²", "abbreviations": {"dmap": "1-dimethylamino-2-propoxide, C5H12NO"}, "face": "NiAl(110)", "about": "Part of a network of reactions for the thermal atomic layer deposition of NiAl on itself. The slab was cut from the crystal at rev-vdW-DF2's lattice (a = 2.881 Å), and is 6.2 Å thick, with its lowest 50% of atoms held and Al and Ni outermost. In rev-vdW-DF2 it had the lowest surface energy of 8 endings of 5 low-index faces that aren't polar, each in its smallest cell, at chemical potentials midway between those of the film's equilibria with its two neighbouring solids. In rev-vdW-DF2's tests of this slab with Cl, CO and an adatom, a finer k-mesh than the energies' moved an energy of adsorption by up to 0.02 eV (1.2%), a wider cell (where the site was the same) by 0.01 eV (1.1%), and more held layers by 0.04 eV (2.9%), where the percentages are of those energies' mean size.", "method": "Plane-wave PAW DFT in our DFT code. rev-vdW-DF2 made the structures and vibrations, from starts that learned potentials proposed, and r²SCAN+rVV10, optB88-vdW and RPBE are single points on those structures. optB88-vdW is close kin to rev-vdW-DF2, so their agreement shows little. RPBE has no dispersion, so it binds large fragments too weakly, to the slab and to each other. A star marks what is adsorbed. Energies are electronic, with no zero-point energy unless they say so. PET-MAD ran with D3 dispersion. The slab is Al56Ni56, with its lowest 56 atoms held, in a cell of 1.64 nm² by 27.5 Å, with a dipole correction. Its k-mesh is 2×2 shifted for structures and 3×3 for energies, which are extrapolated from a Gaussian smearing of 0.2 eV. Each energy had a search for lower electronic states. rev-vdW-DF2's also tested for a magnet, and the other methods have spin only where it found one. In a bond or a structure the slab's atoms are marked (s) and the layer's (l), and z is from the slab's highest atom under the layer alone. Atoms count as bonded within 1.22 times the sum of their covalent radii plus 0.1 Å, and hollows of different stacking aren't told apart. Wavenumbers are with the slab held still, so by the reduced mass the stretch of a bond to one of its atoms is too low, by up to about half where that atom is much the lighter. The layer is held still too, so the stretch of a heavy atom's bond to one of its light atoms can be several times too low. The layer's copies are spectators, and whatever the equation names is added to them. Every structure has that same count, which stay whole on the slab but are arranged anew, and its energy is taken against the layer alone, as its own search arranged it, which needn't be the lowest way. What is added can squeeze the spectators into the rest of a small cell, which can cost more than on a wide face at this coverage. Only a metal atom that is added, bare or in a complex, may bond to spectators, and not if one of its ligands is their like. Any other bond to one counts as another species, and so as another step. Whether such a layer would form, or last at a process's temperature, isn't tested here.", "the_layer_alone_in_rev-vdW-DF2": {"copies_by_their_bonds": {"N to 1 Al; O to 1 Al and 1 Ni": 2, "N to 1 Al; O to 1 Al": 1, "O to 2 Al": 1}}, "known_errors": ["Against 9 binding energies of H, O and small molecules on Ru, Rh and Ir, derived from measurements, the mean absolute error was 0.33 eV (29% of the mean size) in rev-vdW-DF2, 0.49 (43%) in r²SCAN+rVV10, 0.33 (29%) in optB88-vdW and 0.29 (25%) in RPBE. In rev-vdW-DF2, all of them were too strong. RPBE's error is mostly that of NH₃ and two alkanes, which it binds too weakly or not at all. In rev-vdW-DF2, 7 differences between them of over 0.2 eV (0.61 on average) were 25% off, and 100% had the right sign. So rev-vdW-DF2 missed our pass mark (0.2 eV and 25%, with differences under 50% off and 85% right in sign). Trends between faces are barely tested. No measured case had a halogen, a precursor or a large ligand, or was on Mo or a compound.", "That check is of clean faces. Among spectators only two values were checked, water's binding among O on Ru and CO's barrier to burning among O on Rh (with 0.44 of a layer, against the measured 0.5), and the mean absolute error was 0.18 eV (20% of the mean size) in rev-vdW-DF2, 0.33 (37%) in r²SCAN+rVV10, 0.18 (21%) in optB88-vdW and 0.27 (30%) in RPBE. These are too few for a pass.", "A lower arrangement may exist. A fragment that is no step's reactant has seldom had such a start.", "Of 161 random states and tops on covered faces, a search twice as long from another seed found one lower by over 0.1 eV for 29 (18%), by 1.12 eV at most, and only a higher one for 25. It found one for 1 of the 2 that had none.", "In 14 random cases with no spin in the narrower cells, VASP's r²SCAN+rVV10 gave the saddles' heights over their two ends within 0.008 eV of this program's on average (1.0% of their mean size), and 0.04 eV at worst."], "search": "The learned potential PET-MAD relaxed 70 starts, and then 64 changes to the lowest. Some were set aside, as a spectator broke up (2 starts); two spectators came within bonding distance (1 start). Another learned potential relaxed the lowest again. DFT relaxed 4 of the proposed structures.", "reaction": "5 CH4(g) + H2O(g) + NH3(g) → dmap* + 6.5 H2(g)", "its_energy_eV": {"covered": {"rev-vdW-DF2": 4.17, "r²SCAN+rVV10": 4.71, "optB88-vdW": 3.74, "RPBE": 6.35, "range": "2.61 eV, 55% of their mean size (0.97 eV without RPBE)", "signs": "agree"}, "clean": {"rev-vdW-DF2": 2.96, "r²SCAN+rVV10": 3.4, "optB88-vdW": 2.74, "RPBE": 5.55}}, "rise_from_the_clean_face_eV": {"rev-vdW-DF2": 1.21, "r²SCAN+rVV10": 1.31, "optB88-vdW": 1.0, "RPBE": 0.8, "range": "0.51 eV, 47% of their mean size (0.31 eV without RPBE)", "signs": "agree"}, "in_rev-vdW-DF2": {"bonded": "O to 1 Al", "bonded_on_the_clean_face": "O to 2 Al and 1 Ni; N to 1 Al", "bonds_to_the_slab_Å": {"O7–Al(s)": [1.8]}, "own_bonds_Å": {"C1–C5": 1.52, "C5–O7": 1.42, "C5–C8": 1.56, "C8–N11": 1.47, "N11–C12": 1.46, "N11–C16": 1.46}, "bader_charge_e": -0.86, "bader_charges_e": {"C1": 0.01, "C5": 0.55, "O7": -1.33, "C8": 0.32, "N11": -0.94, "C12": 0.34, "C16": 0.33}, "work_function_eV": {"the_layer_alone": 2.76, "with_it": 3.09}, "to_the_nearest_spectators_Å": ["H6–H(l) 1.93", "H3–H(l) 1.96", "H4–H(l) 2.22"], "structure_Å": "C1 0.00 0.00 3.10; H2 -0.49 -0.53 3.94; H3 1.07 0.05 3.34; H4 -0.14 -0.57 2.17; C5 -0.57 1.40 2.97; H6 -1.68 1.31 2.94; O7 -0.13 2.07 1.79; C8 -0.19 2.25 4.22; H9 0.49 1.65 4.87; H10 0.38 3.12 3.87; N11 -1.32 2.74 5.01; C12 -0.85 3.66 6.04; H13 -0.30 4.50 5.57; H14 -0.16 3.17 6.76; H15 -1.70 4.07 6.60; C16 -2.05 1.65 5.64; H17 -2.91 2.04 6.20; H18 -1.41 1.08 6.36; H19 -2.42 0.94 4.89; Al(s) -0.33 1.87 0.02; H(l) -2.42 2.96 2.28; H(l) 2.55 -0.31 2.11; H(l) -1.76 -2.04 2.58"}, "notes": ["Some of the clean face's values are from a cell of another width."], "run_times": ["a search for a fragment's layers with the learned potential PET-MAD (283 atoms): 6,608 s on 16 vCPUs (AMD EPYC).", "anneals by molecular dynamics, and relaxations with a learned potential, and not DFT (188 atoms): 114 s on one shared H100.", "relaxations with a learned potential, and not DFT, 2 runs (188 to 207 atoms): 2 to 3 s each on one shared H100.", "rev-vdW-DF2 relaxation of a slab in our DFT code, 9 runs (188 to 207 atoms): 198 to 1,452 s each on 16 vCPUs (AMD EPYC, Intel Xeon).", "rev-vdW-DF2 single point on a slab in our DFT code, with a search for lower electronic states, 2 runs (188 atoms): 56 to 491 s each on 16 vCPUs (AMD EPYC).", "a search for a fragment's poses with the learned potential PET-MAD (131 atoms): 811 s on 16 vCPUs (AMD EPYC).", "a search for a fragment's poses among spectators with the learned potential PET-MAD (207 atoms): 2,201 s on 16 vCPUs (Intel Xeon).", "r²SCAN+rVV10 single point on a slab in our DFT code, with a search for lower electronic states (188 atoms): 586 s on 16 vCPUs (AMD EPYC).", "optB88-vdW single point on a slab in our DFT code, with a search for lower electronic states (188 atoms): 96 s on 16 vCPUs (AMD EPYC).", "RPBE single point on a slab in our DFT code, with a search for lower electronic states (188 atoms): 74 s on 16 vCPUs (AMD EPYC).", "rev-vdW-DF2 single point on a slab in our DFT code, with a search for lower electronic states, 2 runs (207 atoms): 291 to 556 s each on 32 vCPUs (AMD EPYC, Intel Xeon).", "rev-vdW-DF2 force constants of an adsorbate by finite differences in our DFT code, 4 runs (207 atoms): 988 to 2,666 s each on 16 vCPUs (AMD EPYC, Intel Xeon).", "r²SCAN+rVV10 single point on a slab in our DFT code, with a search for lower electronic states (207 atoms): 216 s on 32 vCPUs (AMD EPYC).", "optB88-vdW single point on a slab in our DFT code, with a search for lower electronic states (207 atoms): 256 s on 32 vCPUs (Intel Xeon).", "RPBE single point on a slab in our DFT code, with a search for lower electronic states (207 atoms): 71 s on 32 vCPUs (AMD EPYC)."]}